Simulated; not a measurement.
{"property": "binding of a point defect to a dislocation", "host": "BAs", "host_structure": "zinc-blende", "dislocation": "90° Shockley partial", "burgers_vector": "1/6⟨112⟩, 1.95 Å long", "line": "⟨110⟩", "glide_plane": "{111}", "core": "As core", "form": "glide set, with the double-period reconstruction", "defect": "Al in place of B", "series": ["Substitutes for B, and its vacancy, at the 90° Shockley partial (As core; double period) in BAs, by defect", "Al in place of B at the dislocations of BAs, by dislocation"], "definition": "The defect's energy in the perfect crystal less that at its best place found at the core, each over the same cell without it, so that a positive value means attraction. The defect is defined by the atoms added and removed, and may take any shape. The main value has the Fermi level 15% of the way up each method's own gap, which is about as near to the middle as the clean cores stay neutral in both r²SCAN and HSE06, and on each side the charge that HSE06 makes stable there, among those found. The cores' own bands keep their filling.", "cell": "A periodic cell of 576 atoms, 13.5 Å long along the line, has two straight dislocations of opposite sign, joined by a ribbon of intrinsic stacking fault. Each lies 17 Å from the nearest other, and the cell was strained to cancel its mean stress, except along the line. The two cores are chemically unlike, and can carry opposite charges, which shifts each one's electrostatic potential. One dislocation takes the defect.", "method": "Plane-wave PAW DFT in our DFT code, at 0 K, with no vibrations or spin–orbit coupling. Every run has a cutoff of 330 eV (the middle of its fade, and below the program's default for many elements), with our DFT code's larger frozen core for As, and Gaussian smearing of 0.01 eV. r²SCAN relaxed the structures, at its own lattice. The values in HSE06 and a dielectric-dependent r²SCAN hybrid (10.7% exact exchange, which is 1/ε∞ in r²SCAN) are single points on those. Each supercell's energy follows our DFT code's search for lower electronic states, magnetic ones included. The reference is a perfect supercell of 576 atoms with the same length along the line. Forces are under 0.02 eV/Å, at the k-point (¼, ¼, ¼). Charged cells have Kumagai and Oba's correction, with r²SCAN's static permittivity (a mean of 9.4), and the two cells are aligned by the potential at the atoms farthest from the cores. A charge counts only where our own test finds its carriers bound to the defect, and not spread through the cell or along a core. A carrier that only a hybrid's own relaxation would trap is missed.", "search": "At the core the learned potential PET-MAD made 65 relaxations, from unlike sites and from random leaps. At each charge of the main search another learned potential relaxed 45 starts. DFT relaxed 21 structures: the lowest of those and some sites picked for their strain or bonding, and at other charges its own lowest and some with a bond opened. The perfect crystal was searched likewise, with 3 in DFT.", "known_errors": "This kind of calculation missed its small check against measurements. In Si, r²SCAN binds neutral O 44% and neutral B 90% more strongly than measured, and neutral Au 53% more weakly, though measurements average over sites. A weaker check of sites, mostly against images of nitride alloys, passed with 9 of 10: in eight cases in GaN, AlN and diamond (four from one experiment) r²SCAN puts the solute on the observed side of the core, as its size alone would, and in GaN it picks the dislocation that gathers more Al, but not the one that gathers more Mg. Binding energies in other hosts, and the charge levels, are unchecked. In 15 repeats, a cell with 1.8 times the atoms changed r²SCAN's binding by 0.025 eV (3%) on average, and by up to 0.08 eV (20%) for a charged dopant in GaAs. In 5, a longer line changed it by 0.016 eV (1%) on average. In 29 random cases, two searches from different seeds, one twice as wide and neither with exchanges of atoms, gave main values within 0.05 eV in 25. For a vacancy and an interstitial in SiC they differed by 0.6 and 0.7 eV (19 and 66%). In 6 cases the energy at some charge differed by over 0.1 eV, so the other charges and the levels are less sure. On 67 bindings in 14 semiconductors, r²SCAN in VASP differed by 0.024 eV (2%) on average, and at most by 0.18 eV (43%), for Cu in InP. That leaves out five in which VASP ended in another spin state, and those in which it gave no value. In 58 tests of r²SCAN, PBEsol and RPBE on small cells, these settings gave forces within 0.5% of those at 600 eV with the default cores.", "charge": {"at_the_core": 0, "in_the_perfect_crystal": 0}, "binding_energy_eV": {"r²SCAN": 1.34, "HSE06": 1.37, "dielectric-dependent r²SCAN hybrid": 1.37}, "by_charge": {"+2": {"r²SCAN at the core": "leaves holes in a band", "r²SCAN in the perfect crystal": "leaves holes in a band"}, "0": {"r²SCAN at the core": "4 As at 2.34–2.41 Å, 0.0 μB", "r²SCAN in the perfect crystal": "4 As at 2.30 Å, 0.0 μB", "binding_eV": {"r²SCAN": 1.34, "HSE06": 1.37}}, "−2": {"r²SCAN at the core": "5 As at 2.29–2.70 Å, 0.0 μB, but not stable while the clean core is neutral, so the core itself may hold these carriers", "r²SCAN in the perfect crystal": "leaves electrons in a band"}, "−3": {"r²SCAN at the core": "4 As at 2.28–2.49 Å, 1.0 μB, but not stable while the clean core is neutral, so the core itself may hold these carriers", "r²SCAN in the perfect crystal": "not calculated"}}, "charge_levels": {"about": "Transitions between the charges that count, in eV above the perfect crystal's valence edge, so with no shallow, hydrogen-like ones. HSE06 has only the charges that r²SCAN makes stable, or nearly so, in or near its gap, at the core or in the crystal. The core's are given only within the window in which the clean core stays neutral, as judged by the clean array's bands and by opening a bond to trap two carriers. Here it's narrowed by a deeper trap, which separate runs found by relaxing a guest's charged form without the guest.", "r²SCAN": {"crystal's_gap": 1.4, "in_the_perfect_crystal": "none found", "window": [0.11, 0.23], "at_the_core": "none found", "binding_eV_with_the_Fermi_level_at_the_window's_ends": [1.34, 1.34]}, "HSE06": {"crystal's_gap": 1.84, "in_the_perfect_crystal": "none found", "window": [0.13, 0.6], "at_the_core": "none found", "binding_eV_with_the_Fermi_level_at_the_window's_ends": [1.37, 1.37]}}, "by_place": {"about": "r²SCAN's binding at each unlike place that it relaxed, with the charge 0 there and in the perfect crystal. It leaves out 1 where the defect didn't hold that charge or the other dislocation changed, which may be lower.", "columns": ["x from the core's middle (Å)", "y", "the clean site's volume (% over the crystal's)", "nearest atoms", "binding (eV)"], "rows": [[2.2, 2.6, 9.9, "4 As at 2.34–2.41 Å", 1.34], [-0.8, 2.7, 7.4, "4 As at 2.32–2.39 Å", 1.18], [-0.8, 2.7, 7.6, "4 As at 2.34–2.38 Å", 1.07], [-0.4, 0.1, 1.2, "4 As at 2.30–2.35 Å", 0.63], [9.1, 8.4, 0.3, "4 As at 2.30–2.31 Å", 0.04, "between the dislocations"], [-2.6, -2.8, -4.3, "4 As at 2.27–2.29 Å", -0.61]]}, "structures_in_r²SCAN": {"about": "Of the main states. Atoms are given in Å from the guest, with z along the line, and at the core y normal to {111}. The crystal's nearest neighbours are 2.07 Å apart. A Löwdin charge depends on its basis, and suits only a comparison of the two places.", "clean_core": {"period_ang": 6.77, "in_6.77_ang_of_line": {"rings_of_3_4_5_or_7_atoms": {"5": 4, "7": 8}, "atoms_without_their_four_usual_neighbours": {"As bonded to 1 As and 3 B": 4}}, "shortest_and_longest_bonds_ang": {"B–As": [2.02, 2.24], "As–As": [2.54, 2.55]}, "least_and_greatest_bond_angle_deg": [94, 134]}, "at_the_core": {"ang_from_the_core's_middle": 3.4, "side": "away from the extra half-plane (stretched)", "clean_site's_Voronoi_volume_percent_over_the_crystal's": 9.9, "clean_site's_neighbours": {"As": 4}, "nearest_atoms": "4 As at 2.34–2.41 Å", "ang_off_its_site": 0.09, "host_atoms_that_moved_over_0.3_bonds": 0, "Lowdin_charge_e": 0.26, "moment_added_to_the_cell_muB": 0.0, "atoms": ["Al 0.00 0.00 0.00", "As 1.30 -0.61 1.84", "As 1.33 -0.63 -1.84", "As 0.02 2.38 0.00", "As -2.30 -0.71 0.09", "B 0.18 0.14 -3.41", "B 0.18 0.15 3.45", "B 1.49 -2.66 1.66", "B -3.05 0.07 -1.68", "As 0.71 -3.48 -0.15", "B -3.07 0.07 1.81", "B -0.97 2.96 1.72", "B -0.97 2.97 -1.71", "B 2.04 2.98 0.00", "B 1.65 -2.68 -1.79", "B 3.20 0.18 1.71", "B 3.21 0.19 -1.72"]}, "in_the_perfect_crystal": {"nearest_atoms": "4 As at 2.30 Å", "ang_off_its_site": 0.0, "host_atoms_that_moved_over_0.3_bonds": 0, "Lowdin_charge_e": 0.28, "moment_added_to_the_cell_muB": 0.0, "relaxation_volume_from_the_cell's_pressure_ang3": 16.9, "atoms": ["Al 0.00 0.00 0.00", "As 1.09 -0.77 1.87", "As 1.09 -0.77 -1.87", "As -2.17 -0.77 0.00", "As 0.00 2.30 0.00", "B 0.01 -0.01 3.44", "B 0.01 -0.01 -3.44", "B -2.99 -0.01 1.72", "B -2.99 -0.01 -1.72", "B -0.99 2.82 1.72", "B -0.99 2.82 -1.72", "B 1.99 2.82 0.00", "B -2.00 -2.82 0.00", "B 2.99 -0.01 1.73", "B 1.00 -2.82 1.73", "B 2.99 -0.01 -1.73", "B 1.00 -2.82 -1.73"]}}, "run_times": ["r²SCAN relaxation of the host alone in the dipole's cell, with a search for lower electronic states, in our DFT code (576 atoms): 20 s on one H100.", "a search of a defect's sites and shapes, with the learned potential PET-MAD, 2 runs (576 atoms): 245 to 342 s each on 16 vCPUs (AMD EPYC 9755).", "r²SCAN relaxation of the defect in the dipole's cell, with a search for lower electronic states, in our DFT code, 21 runs (576 atoms): 20 to 99 s each on one H100.", "relaxations with a learned potential, and not DFT, 7 runs (576 atoms): 4 to 11 s each on one shared H100.", "r²SCAN relaxation of the host after the guest has left, in the dipole's cell, with a search for lower electronic states, in our DFT code, 2 runs (576 atoms): 27 to 28 s each on one H100.", "HSE06 single point of the defect in the dipole's cell, with a search for lower electronic states, in our DFT code, 3 runs (576 atoms): 34 to 42 s each on one H100.", "HSE06 single point of the host alone in the dipole's cell, with a search for lower electronic states, in our DFT code (576 atoms): 34 s on one H100.", "r²SCAN relaxation of carriers that the clean core traps, in the dipole's cell, with a search for lower electronic states, in our DFT code, 2 runs (576 atoms): 22 s each on one H100.", "HSE06 single point of carriers that the clean core traps, in the dipole's cell, with a search for lower electronic states, in our DFT code (576 atoms): 34 s on one H100.", "dielectric-dependent r²SCAN hybrid single point of the defect in the dipole's cell, with a search for lower electronic states, in our DFT code (576 atoms): 43 s on one H100.", "dielectric-dependent r²SCAN hybrid single point of the host alone in the dipole's cell, with a search for lower electronic states, in our DFT code (576 atoms): 42 s on one H100.", "r²SCAN relaxation of the host alone in the perfect supercell, with a search for lower electronic states, in our DFT code (576 atoms): 20 s on one H100.", "r²SCAN relaxation of the defect in the perfect supercell, with a search for lower electronic states, in our DFT code, 3 runs (576 atoms): 20 to 26 s each on one H100.", "HSE06 single point of the defect in the perfect supercell, with a search for lower electronic states, in our DFT code (576 atoms): 37 s on one H100.", "HSE06 single point of the host alone in the perfect supercell, with a search for lower electronic states, in our DFT code (576 atoms): 38 s on one H100.", "dielectric-dependent r²SCAN hybrid single point of the defect in the perfect supercell, with a search for lower electronic states, in our DFT code (576 atoms): 53 s on one H100.", "dielectric-dependent r²SCAN hybrid single point of the host alone in the perfect supercell, with a search for lower electronic states, in our DFT code (576 atoms): 47 s on one H100."]}